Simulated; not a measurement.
{"formula": "LaHSe", "space_group": "P6_3/mmc", "property": "relaxed structure and formation energy", "method": {"name": "r²SCAN", "program": "dft", "known_error": "On compounds other than oxides and halides in our tests, it missed measured formation enthalpies by 0.06 eV per atom and volumes by 1.6% on average. Its competing phases and elements may have used any of our builds. Put on one zero, their energies agreed within 0.13 meV per atom in nine of ten, but about one magnetic run in fifty ended in another state."}, "notes": ["A learned potential took the relaxation's first steps, and DFT finished it. No distortion of lower symmetry was looked for, except any that an order of spins or orbitals brings, so the crystal may be unstable against one.", "The hull is built from a list of measured and predicted phases of these elements, in the same method. Most of those were relaxed by a learned potential and then loosely by DFT, which in a few left the potential's cell as it was.", "The formation energy leaves out zero-point energy, which matters with so much hydrogen.", "The formation energy is relative to double hcp La, H₂ molecules and trigonal Se.", "The gap in r²SCAN is typically 20 to 30% too narrow, by our tests."], "caution": "Some of these results are doubtful; see the notes after them.", "structure": {"cell": {"a": 4.124, "c": 8.073}, "sites": [["La", "2c", "1/3", "2/3", 0.25], ["H", "2d", "1/3", "2/3", 0.75], ["Se", "2a", 0, 0, 0]], "relaxed_in": "r²SCAN", "before_relaxation": {"source": "a calculated one, made by putting other elements into a structure from the Materials Project or the Crystallography Open Database and relaxing it with the learned potential PET-OMat", "space_group": "P6_3/mmc", "cell": {"a": 4.11, "c": 8.107}, "sites": [["La", "2c", "1/3", "2/3", 0.25], ["H", "2d", "1/3", "2/3", 0.75], ["Se", "2a", 0, 0, 0]]}}, "values": {"formation_energy_eV_per_atom": -1.759, "energy_above_hull_meV_per_atom": 0, "cohesive_energy_eV_per_atom": 4.69, "band_gap_eV": 2.53, "gap_is_direct": true, "least_direct_gap_eV": 2.53, "density_g_per_cm3": 6.11, "volume_Å3_per_atom": 19.82, "magnetic_order": "none", "dimensions_of_bonding": 3, "is_polar": false, "nearest_neighbours_Å": {"La–H": 2.38, "La–Se": 3.12}, "neighbours": {"La": "3 H at 2.38 Å and 6 Se at 3.12 Å", "H": "3 La at 2.38 Å", "Se": "6 La at 3.12 Å"}, "lowest_mixture_of_other_formulas": [{"formula": "La2H4Se", "space_group": "R-3m", "share_of_atoms": 0.583, "formation_energy_eV_per_atom": -1.163, "structure_is_from": "Alexandria"}, {"formula": "La2Se3", "space_group": "Pnma", "share_of_atoms": 0.417, "formation_energy_eV_per_atom": -2.348, "structure_is_by_analogy": true}], "energy_above_that_mixture_meV_per_atom": -102}, "notes_on_the_results": {"notes": ["Through its 3 H and 6 Se, La shares faces with 6 La, edges with 6 La, and corners with 6 La.", "Learned potentials relaxed some other structures of this formula and put them higher, and DFT didn't calculate them, so one may still be lower. The nearest is in space group P-6m2, and is estimated to lie about 25 meV per atom higher.", "The relaxed crystal is itself among the listed phases, one built by analogy with a form of PrHSe.", "No moments survive from a start with parallel spins.", "The band gap is direct, at Γ. The valence bands are as high at a point near k = (0, 0, 0.27), to within 0.01 eV. Here k is in the reciprocal axes of the conventional cell."]}, "run_times": {"relaxation_and_ground_state": ["The learned potential PET-MAD, first guess at the structure, which DFT may not use (6 atoms): 19 s on 4 vCPUs (Intel Xeon).", "r²SCAN single point, 2 runs (6 atoms): 6 s (108 k-points, spin-polarised) and 8 s (405 k-points) on 4 vCPUs (Intel Xeon).", "r²SCAN relaxation (6 atoms, 108 k-points, 4 steps): 8 s on 4 vCPUs (Intel Xeon).", "r²SCAN single point with band energies, 3 runs (6 atoms, 108 k-points): from 3 s (bands at 6 k-points) to 7 s (bands at 60 k-points) on 4 vCPUs (Intel Xeon), summing to 15 s.", "Together these used 3.7 vCPU-minutes."]}}